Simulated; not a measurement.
{"formula": "HfZrSe4", "space_group": "C2/m", "property": "band gap under pressure", "method": {"name": "r²SCAN+rVV10, from cells of slightly less and more volume with the shape and atoms relaxed, at 0 K", "program": "dft", "known_error": "In our tests of r²SCAN on nine mostly stiff crystals without moments, the gap's dE/d ln V was on average 1.0 eV from the measured one and its dE/dP 7 meV per GPa, though a soft crystal's error per GPa can be many times that."}, "notes": ["Its molecules, chains or layers are only weakly bound to one another, so the modulus, and any slope per GPa, is rough.", "The slopes leave out spin–orbit coupling, which can change them.", "The remaining notes are on the crystal's structure and ground state.", "With spin–orbit coupling a gap in r²SCAN+rVV10 is usually too narrow, so it needn't be nearer the real one than the gap without."], "caution": "The crystal's structure or ground state is in some doubt; see the notes after the results.", "structure": {"cell": {"a": 12.894, "b": 3.772, "c": 6.534, "beta": 99.74}, "sites": [["Hf", "2a", 0, 0, 0], ["Zr", "2d", 0, 0.5, 0.5], ["Se", "4i", 0.1232, 0, 0.3718], ["Se", "4i", 0.3773, 0, 0.1231]], "relaxed_in": "r²SCAN+rVV10", "starting_structure": "a calculated one from the Alexandria database"}, "values": {"gap_slope_with_pressure_meV_per_GPa": -122, "gap_slope_with_log_volume_eV": 3.27, "least_direct_gap_slope_with_log_volume_eV": 1.88, "hydrostatic_bulk_modulus_GPa": 26.9}, "ground_state": {"method": "r²SCAN+rVV10", "program": "dft", "energy_above_hull_meV_per_atom": 10, "band_gap_eV": 0.59, "band_gap_with_spin_orbit_eV": 0.43, "magnetic_order": "none"}, "notes_on_the_results": {"notes": ["With 2% less and more volume (steps of 0.02 in ln V), and the shape and atoms relaxed, the pressure changes by +0.60 and −0.47 GPa, which is a bulk modulus of 26.9 GPa. Each 1% of volume changes a by 0.71%, b by 0.14% and c by 0.14%, and the angles too.", "The r²SCAN+rVV10 gap changes by −67 meV when squeezed and by +64 meV when stretched, so dE/d ln V is 3.27 eV and dE/dP is −121.6 meV per GPa.", "The least direct gap changes by −37 meV when squeezed and by +38 meV when stretched, so its dE/d ln V is 1.88 eV and its dE/dP is −69.9 meV per GPa.", "The remaining notes are on the crystal's structure and ground state.", "Another structure of this formula, one built by analogy in space group P2/m, lies 9 meV per atom below the crystal.", "At its size, the gap in r²SCAN+rVV10 is typically 20 to 40% too narrow, by our tests, and can be under half the real one."]}, "run_times": {"this_property": ["r²SCAN+rVV10 relaxation in a fixed cell, 9 runs (6 atoms, 240 k-points): from 8 s (1 step) to 14 s (3 steps) on 16 vCPUs (AMD EPYC), summing to 93 s.", "r²SCAN+rVV10 single point with band energies, 3 runs (6 atoms, 128 k-points, bands at 42 k-points): 13 to 17 s each on 4 vCPUs (AMD EPYC), summing to 43 s.", "Together these used 28 vCPU-minutes."]}}